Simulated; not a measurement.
{"formula": "SrZrN2", "space_group": "R-3m", "property": "shifts of the vibrations at Γ with pressure", "method": {"name": "harmonic modes at Γ, from force constants by perturbation theory in r²SCAN, in cells with 2% less and more volume, with the shape and atoms relaxed", "program": "The DFT code, with our own scripts for the modes and their slopes", "known_error": "In our tests on 14 insulators without moments, half of 62 measured slopes, all under 10 cm⁻¹ per GPa, were met within 0.4, and nine in ten within 1.1."}, "notes": ["A Grüneisen parameter is −d ln ν/d ln V, and a slope is that times the frequency over the bulk modulus, both at zero pressure and 0 K.", "In our tests, two codes' Grüneisen parameters differed by up to 0.15 for lines above 170 cm⁻¹, and mostly by up to 0.4 for those from 90 to 150, and none under 90 was compared. For a line near 90 cm⁻¹ that pressure softens fast, they were −5.9 and −4.4.", "Polar modes are taken at their transverse frequencies.", "Wavevectors q are in the reciprocal axes of the conventional cell."], "caution": "Some of these results are doubtful; see the notes after them.", "values": {"highest_mode_slope_cm-1_per_GPa": 4.2, "highest_mode_gruneisen_parameter": 1.13, "least_gruneisen_parameter_of_modes_from_50_cm-1": 0.97, "modes": [{"frequency_cm-1": 81, "symmetry": "Eu", "allowed_in": "infrared", "gruneisen_parameter": 14.9, "slope_cm-1_per_GPa": 7.4, "kinetic_energy_and_motion": "Zr 54%, N 24%, Sr 22%"}, {"frequency_cm-1": 162, "symmetry": "Eu", "allowed_in": "infrared", "gruneisen_parameter": 3.6, "slope_cm-1_per_GPa": 3.6, "kinetic_energy_and_motion": "N 62%, Sr 36%"}, {"frequency_cm-1": 200, "symmetry": "A2u", "allowed_in": "infrared", "gruneisen_parameter": 3.57, "slope_cm-1_per_GPa": 4.4, "kinetic_energy_and_motion": "N 47%, Sr 45%"}, {"frequency_cm-1": 363, "symmetry": "A2u", "allowed_in": "infrared", "gruneisen_parameter": 0.97, "slope_cm-1_per_GPa": 2.2, "kinetic_energy_and_motion": "Zr 48%, N 39%"}, {"frequency_cm-1": 415, "symmetry": "Eg", "allowed_in": "Raman", "gruneisen_parameter": 1.56, "slope_cm-1_per_GPa": 4.0, "kinetic_energy_and_motion": "N 100%; stretches Zr–N"}, {"frequency_cm-1": 598, "symmetry": "A1g", "allowed_in": "Raman", "gruneisen_parameter": 1.13, "slope_cm-1_per_GPa": 4.2, "kinetic_energy_and_motion": "N 100%"}], "bulk_modulus_GPa": 162, "percent_change_of_axes_for_1_percent_of_volume": {"a": 0.34, "c": 0.32}}, "structure": {"cell": {"a": 3.373, "c": 17.751}, "sites": [["Sr", "3a", 0, 0, 0], ["Zr", "3b", 0, 0, 0.5], ["N", "6c", 0, 0, 0.2335]], "relaxed_in": "r²SCAN", "starting_structure": "a calculated one from the Materials Project"}, "ground_state": {"method": "r²SCAN", "program": "dft", "energy_above_hull_meV_per_atom": 0, "magnetic_order": "none"}, "notes_on_the_results": {"notes": ["Its harmonic spectrum, by frozen waves, has a mode of 27i cm⁻¹ at q = (0, 1/2, 1), so the crystal may distort at 0 K, and all of this is for the undistorted structure.", "The remaining notes are on the crystal's structure and ground state.", "At its size, the gap in r²SCAN is typically 20 to 40% too narrow, by our tests, and can be under half the real one."]}, "run_times": {"this_property": ["r²SCAN relaxation in a fixed cell, 5 runs (4 atoms, 784 k-points): from 6 s (1 step) to 25 s (3 steps) on 4 vCPUs, summing to 91 s.", "r²SCAN DFPT Γ-point phonons with their ground state, 2 runs (4 atoms, 400 k-points): 17 to 18 s each on 4 vCPUs (AMD EPYC).", "r²SCAN DFPT Γ-point phonons with their ground state (4 atoms, 400 k-points): 7 s on 16 vCPUs (AMD EPYC).", "Together these used 10 vCPU-minutes."]}}